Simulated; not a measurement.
{"material": "amorphous Ta₀.₈Ge₀.₂O₂.₄ on 4H-SiC", "family": "amorphous insulators on GaN and silicon carbide", "design": {"channel": "4H-SiC", "host": "Ta", "guest": "Ge", "share": 0.2, "nitrogen": 0}, "what": "one periodic stack of amorphous Ta₀.₈Ge₀.₂O₂.₄ and 4H-SiC(0001), with two interfaces", "formula": "Ta24C120Ge6H24O84Si120", "method": "Quenched from the melt with the learned potential PET-MAD, and partly relaxed in r²SCAN with the channel's inner planes held. The barriers use this stack's line-up, HSE06 edges for the channel, and dielectric-dependent PBE0 edges for the vibrating glass. The channel is two mirrored halves, whose backs are capped with hydrogen and face each other across a gap.", "check_against_measurements": {"summary": "Barriers for holes were compared with 18 photoemission values from three groups, mostly of simple oxides on GaN. A change of insulator within one group's values was 0.63 eV off, against 1.03 eV for predicting no change, but among the metal oxides alone it was hardly better than predicting no change. Barriers for electrons failed the same check (1.6 eV off, no better than no change), and oxynitrides, the interface's own dipole and the other properties are unchecked.", "properties": {"barrier for holes": {"bar": "missed, with an error in a change of 0.63 eV, where 0.5 was allowed and predicting no change gives 1.03", "least_change_taken_as_resolved": "0.65 eV"}}, "failed": {"barrier for electrons": "an error in a change of 1.63 eV, against a bar of 0.50 and 1.60 for predicting no change"}}, "known_limit": "Against 12 measured cases on GaN and SiC, ten of this method's conduction edges were within about 0.8 eV, as often high as low. MgO's was about 3 eV too low, and that of an oxide of Al and Ti 1.5 eV too high. So a change in the barrier for electrons between insulators was no better than predicting none.", "caveats": ["By our own rule, a cell is partly crystallised if its cations' strongest Bragg peak is over half a perfect crystal's. Glassy ones have 0.15 to 0.4 of it, and some lie between.", "The hybrid's gaps of these glasses can miss those of real films by about 2 eV either way. Silica's is 9.9 eV against a measured 8.9 (Afanas'ev and Stesmans, 2000), and MgO's barriers on GaN are 2.3 eV for holes and 0.1 for electrons, against a measured 1.2 and 2.8 (Supardan and colleagues, 2019)."], "quench_ps": 13.8, "partly_crystallised": false, "strongest_bragg_peak_of_the_cations": 0.25, "barriers_ev": {"electrons": 0.597, "holes": 2.055}, "r2scan_gap_at_one_k_point_ev": 2.619, "largest_force_left_ev_angstrom": 0.042, "structure_from_learned_potential": {"lattice_angstrom": [[9.228, 5.328, 0.0], [-9.228, 5.328, 0.0], [0.0, 0.0, 48.037]], "sites_fractional": [["Si", 0.9994, 0.5025, 0.5693], ["Si", 0.1689, 0.8318, 0.5698], ["Si", 0.9971, 0.9941, 0.5712], ["Si", 0.1697, 0.33, 0.5714], ["Si", 0.3292, 0.6654, 0.5708], ["Si", 0.3312, 0.1659, 0.5695], ["Si", 0.4997, 0.5029, 0.5688], ["Si", 0.67, 0.8391, 0.572], ["Si", 0.5047, 0.0057, 0.571], ["Si", 0.6632, 0.3371, 0.5701], ["Si", 0.8319, 0.6636, 0.569], ["Si", 0.8349, 0.1705, 0.5696], ["C", 0.1669, 0.6665, 0.5561], ["C", 0.3359, 0.0005, 0.5578], ["C", 0.1624, 0.1616, 0.5573], ["C", 0.3315, 0.5006, 0.5576], ["C", 0.5004, 0.8341, 0.5591], ["C", 0.497, 0.334, 0.5564], ["C", 0.6682, 0.672, 0.5574], ["C", 0.8344, 0.0013, 0.5577], ["C", 0.6677, 0.1712, 0.5572], ["C", 0.8316, 0.4987, 0.5565], ["C", 0.0003, 0.8312, 0.5574], ["C", 0.0037, 0.3356, 0.5582], ["Si", 0.1668, 0.6666, 0.5176], ["Si", 0.334, 0.0, 0.5182], ["Si", 0.1653, 0.1655, 0.5182], ["Si", 0.3324, 0.4999, 0.5182], ["Si", 0.5001, 0.8333, 0.5187], ["Si", 0.4994, 0.3332, 0.5177], ["Si", 0.667, 0.6684, 0.518], ["Si", 0.8335, 0.9998, 0.5183], ["Si", 0.6665, 0.1676, 0.5181], ["Si", 0.8329, 0.4996, 0.5176], ["Si", 0.0002, 0.8332, 0.5181], ["Si", 0.0011, 0.3338, 0.5184], ["C", 0.1667, 0.5, 0.5051], ["C", 0.3333, 0.8333, 0.5051], ["C", 0.1667, 1.0, 0.5051], ["C", 0.3333, 0.3333, 0.5051], ["C", 0.5, 0.6667, 0.5051], ["C", 0.5, 0.1667, 0.5051], ["C", 0.6667, 0.5, 0.5051], ["C", 0.8333, 0.8333, 0.5051], ["C", 0.6667, 1.0, 0.5051], ["C", 0.8333, 0.3333, 0.5051], ["C", 0.0, 0.6667, 0.5051], ["C", 0.0, 0.1667, 0.5051], ["Si", 0.1667, 0.5, 0.4656], ["Si", 0.3333, 0.8333, 0.4656], ["Si", 0.1667, 1.0, 0.4656], ["Si", 0.3333, 0.3333, 0.4656], ["Si", 0.5, 0.6667, 0.4656], ["Si", 0.5, 0.1667, 0.4656], ["Si", 0.6667, 0.5, 0.4656], ["Si", 0.8333, 0.8333, 0.4656], ["Si", 0.6667, 1.0, 0.4656], ["Si", 0.8333, 0.3333, 0.4656], ["Si", 0.0, 0.6667, 0.4656], ["Si", 0.0, 0.1667, 0.4656], ["C", 0.1667, 0.6667, 0.4525], ["C", 0.3333, 0.0, 0.4525], ["C", 0.1667, 0.1667, 0.4525], ["C", 0.3333, 0.5, 0.4525], ["C", 0.5, 0.8333, 0.4525], ["C", 0.5, 0.3333, 0.4525], ["C", 0.6667, 0.6667, 0.4525], ["C", 0.8333, 0.0, 0.4525], ["C", 0.6667, 0.1667, 0.4525], ["C", 0.8333, 0.5, 0.4525], ["C", 0.0, 0.8333, 0.4525], ["C", 0.0, 0.3333, 0.4525], ["Si", 0.1667, 0.6667, 0.4132], ["Si", 0.3333, 0.0, 0.4132], ["Si", 0.1667, 0.1667, 0.4132], ["Si", 0.3333, 0.5, 0.4132], ["Si", 0.5, 0.8333, 0.4132], ["Si", 0.5, 0.3333, 0.4132], ["Si", 0.6667, 0.6667, 0.4132], ["Si", 0.8333, 0.0, 0.4132], ["Si", 0.6667, 0.1667, 0.4132], ["Si", 0.8333, 0.5, 0.4132], ["Si", 0.0, 0.8333, 0.4132], ["Si", 0.0, 0.3333, 0.4132], ["C", 1.0, 0.5, 0.4002], ["C", 0.1667, 0.8333, 0.4002], ["C", 0.0, 0.0, 0.4002], ["C", 0.1667, 0.3333, 0.4002], ["C", 0.3333, 0.6667, 0.4002], ["C", 0.3333, 0.1667, 0.4002], ["C", 0.5, 0.5, 0.4002], ["C", 0.6667, 0.8333, 0.4002], ["C", 0.5, 1.0, 0.4002], ["C", 0.6667, 0.3333, 0.4002], ["C", 0.8333, 0.6667, 0.4002], ["C", 0.8333, 0.1667, 0.4002], ["Si", 1.0, 0.5, 0.3608], ["Si", 0.1667, 0.8333, 0.3608], ["Si", 0.0, 0.0, 0.3608], ["Si", 0.1667, 0.3333, 0.3608], ["Si", 0.3333, 0.6667, 0.3608], ["Si", 0.3333, 0.1667, 0.3608], ["Si", 0.5, 0.5, 0.3608], ["Si", 0.6667, 0.8333, 0.3608], ["Si", 0.5, 1.0, 0.3608], ["Si", 0.6667, 0.3333, 0.3608], ["Si", 0.8333, 0.6667, 0.3608], ["Si", 0.8333, 0.1667, 0.3608], ["C", 0.1667, 0.6667, 0.3477], ["C", 0.3333, 0.0, 0.3477], ["C", 0.1667, 0.1667, 0.3477], ["C", 0.3333, 0.5, 0.3477], ["C", 0.5, 0.8333, 0.3477], ["C", 0.5, 0.3333, 0.3477], ["C", 0.6667, 0.6667, 0.3477], ["C", 0.8333, 0.0, 0.3477], ["C", 0.6667, 0.1667, 0.3477], ["C", 0.8333, 0.5, 0.3477], ["C", 0.0, 0.8333, 0.3477], ["C", 0.0, 0.3333, 0.3477], ["H", 0.1667, 0.6667, 0.3254], ["H", 0.3333, 0.0, 0.3254], ["H", 0.1667, 0.1667, 0.3254], ["H", 0.3333, 0.5, 0.3254], ["H", 0.5, 0.8333, 0.3254], ["H", 0.5, 0.3333, 0.3254], ["H", 0.6667, 0.6667, 0.3254], ["H", 0.8333, 0.0, 0.3254], ["H", 0.6667, 0.1667, 0.3254], ["H", 0.8333, 0.5, 0.3254], ["H", 0.0, 0.8333, 0.3254], ["H", 0.0, 0.3333, 0.3254], ["Si", 0.0008, 0.5046, 0.9998], ["Si", 0.1689, 0.8342, 0.0005], ["Si", 0.0073, 0.0081, 0.9988], ["Si", 0.1707, 0.3329, 0.9992], ["Si", 0.333, 0.6643, 0.0002], ["Si", 0.3345, 0.1648, 0.0016], ["Si", 0.5007, 0.5003, 0.0017], ["Si", 0.6687, 0.8342, 0.9997], ["Si", 0.4981, 0.9991, 0.0017], ["Si", 0.6626, 0.3375, 0.9985], ["Si", 0.8327, 0.6713, 0.9988], ["Si", 0.8266, 0.1669, 0.9979], ["C", 0.1681, 0.6678, 0.0136], ["C", 0.3321, 0.9984, 0.0145], ["C", 0.1695, 0.1689, 0.0139], ["C", 0.3329, 0.5001, 0.0133], ["C", 0.5009, 0.832, 0.0127], ["C", 0.4992, 0.3329, 0.014], ["C", 0.6683, 0.6691, 0.0136], ["C", 0.8357, 0.0038, 0.0116], ["C", 0.665, 0.1703, 0.0125], ["C", 0.8323, 0.5028, 0.0118], ["C", 0.0015, 0.8365, 0.0118], ["C", 0.9995, 0.3336, 0.0107], ["Si", 0.167, 0.6669, 0.0526], ["Si", 0.3328, 0.9996, 0.0531], ["Si", 0.167, 0.1671, 0.0526], ["Si", 0.3329, 0.4998, 0.0525], ["Si", 0.5002, 0.8327, 0.0523], ["Si", 0.5001, 0.333, 0.0527], ["Si", 0.6674, 0.6674, 0.0525], ["Si", 0.834, 0.001, 0.0516], ["Si", 0.6668, 0.168, 0.052], ["Si", 0.8328, 0.5005, 0.0518], ["Si", 0.0001, 0.8339, 0.0519], ["Si", 0.9997, 0.333, 0.0514], ["C", 0.1667, 0.5, 0.0654], ["C", 0.3333, 0.8333, 0.0654], ["C", 0.1667, 1.0, 0.0654], ["C", 0.3333, 0.3333, 0.0654], ["C", 0.5, 0.6667, 0.0654], ["C", 0.5, 0.1667, 0.0654], ["C", 0.6667, 0.5, 0.0654], ["C", 0.8333, 0.8333, 0.0654], ["C", 0.6667, 1.0, 0.0654], ["C", 0.8333, 0.3333, 0.0654], ["C", 0.0, 0.6667, 0.0654], ["C", 0.0, 0.1667, 0.0654], ["Si", 0.1667, 0.5, 0.1048], ["Si", 0.3333, 0.8333, 0.1048], ["Si", 0.1667, 1.0, 0.1048], ["Si", 0.3333, 0.3333, 0.1048], ["Si", 0.5, 0.6667, 0.1048], ["Si", 0.5, 0.1667, 0.1048], ["Si", 0.6667, 0.5, 0.1048], ["Si", 0.8333, 0.8333, 0.1048], ["Si", 0.6667, 1.0, 0.1048], ["Si", 0.8333, 0.3333, 0.1048], ["Si", 0.0, 0.6667, 0.1048], ["Si", 0.0, 0.1667, 0.1048], ["C", 0.1667, 0.6667, 0.118], ["C", 0.3333, 0.0, 0.118], ["C", 0.1667, 0.1667, 0.118], ["C", 0.3333, 0.5, 0.118], ["C", 0.5, 0.8333, 0.118], ["C", 0.5, 0.3333, 0.118], ["C", 0.6667, 0.6667, 0.118], ["C", 0.8333, 0.0, 0.118], ["C", 0.6667, 0.1667, 0.118], ["C", 0.8333, 0.5, 0.118], ["C", 0.0, 0.8333, 0.118], ["C", 0.0, 0.3333, 0.118], ["Si", 0.1667, 0.6667, 0.1573], ["Si", 0.3333, 0.0, 0.1573], ["Si", 0.1667, 0.1667, 0.1573], ["Si", 0.3333, 0.5, 0.1573], ["Si", 0.5, 0.8333, 0.1573], ["Si", 0.5, 0.3333, 0.1573], ["Si", 0.6667, 0.6667, 0.1573], ["Si", 0.8333, 0.0, 0.1573], ["Si", 0.6667, 0.1667, 0.1573], ["Si", 0.8333, 0.5, 0.1573], ["Si", 0.0, 0.8333, 0.1573], ["Si", 0.0, 0.3333, 0.1573], ["C", 1.0, 0.5, 0.1702], ["C", 0.1667, 0.8333, 0.1702], ["C", 0.0, 0.0, 0.1702], ["C", 0.1667, 0.3333, 0.1702], ["C", 0.3333, 0.6667, 0.1702], ["C", 0.3333, 0.1667, 0.1702], ["C", 0.5, 0.5, 0.1702], ["C", 0.6667, 0.8333, 0.1702], ["C", 0.5, 1.0, 0.1702], ["C", 0.6667, 0.3333, 0.1702], ["C", 0.8333, 0.6667, 0.1702], ["C", 0.8333, 0.1667, 0.1702], ["Si", 1.0, 0.5, 0.2097], ["Si", 0.1667, 0.8333, 0.2097], ["Si", 0.0, 0.0, 0.2097], ["Si", 0.1667, 0.3333, 0.2097], ["Si", 0.3333, 0.6667, 0.2097], ["Si", 0.3333, 0.1667, 0.2097], ["Si", 0.5, 0.5, 0.2097], ["Si", 0.6667, 0.8333, 0.2097], ["Si", 0.5, 1.0, 0.2097], ["Si", 0.6667, 0.3333, 0.2097], ["Si", 0.8333, 0.6667, 0.2097], ["Si", 0.8333, 0.1667, 0.2097], ["C", 0.1667, 0.6667, 0.2228], ["C", 0.3333, 0.0, 0.2228], ["C", 0.1667, 0.1667, 0.2228], ["C", 0.3333, 0.5, 0.2228], ["C", 0.5, 0.8333, 0.2228], ["C", 0.5, 0.3333, 0.2228], ["C", 0.6667, 0.6667, 0.2228], ["C", 0.8333, 0.0, 0.2228], ["C", 0.6667, 0.1667, 0.2228], ["C", 0.8333, 0.5, 0.2228], ["C", 0.0, 0.8333, 0.2228], ["C", 0.0, 0.3333, 0.2228], ["H", 0.1667, 0.6667, 0.2451], ["H", 0.3333, 0.0, 0.2451], ["H", 0.1667, 0.1667, 0.2451], ["H", 0.3333, 0.5, 0.2451], ["H", 0.5, 0.8333, 0.2451], ["H", 0.5, 0.3333, 0.2451], ["H", 0.6667, 0.6667, 0.2451], ["H", 0.8333, 0.0, 0.2451], ["H", 0.6667, 0.1667, 0.2451], ["H", 0.8333, 0.5, 0.2451], ["H", 0.0, 0.8333, 0.2451], ["H", 0.0, 0.3333, 0.2451], ["O", 0.7982, 0.9334, 0.7942], ["O", 0.8533, 0.1349, 0.863], ["O", 0.5331, 0.0216, 0.6051], ["O", 0.1022, 0.4866, 0.65], ["O", 0.1649, 0.8901, 0.7705], ["Ta", 0.1328, 0.8847, 0.6736], ["O", 0.9444, 0.9434, 0.8665], ["O", 0.9131, 0.8991, 0.7432], ["O", 0.8401, 0.1584, 0.7319], ["O", 0.5658, 0.7061, 0.8151], ["O", 0.4942, 0.4093, 0.818], ["O", 0.5115, 0.5132, 0.6022], ["O", 0.2495, 0.7899, 0.6601], ["O", 0.2319, 0.1355, 0.7312], ["O", 0.1877, 0.3164, 0.6047], ["O", 0.0856, 0.6395, 0.7996], ["Ta", 0.3682, 0.0106, 0.939], ["Ta", 0.6209, 0.4768, 0.63], ["O", 0.7754, 0.497, 0.8025], ["O", 0.38, 0.8351, 0.8091], ["O", 0.3163, 0.6487, 0.9655], ["O", 0.6518, 0.7377, 0.7222], ["O", 0.0355, 0.0321, 0.9651], ["Ta", 0.888, 0.4787, 0.8955], ["O", 0.7629, 0.5726, 0.7063], ["Ta", 0.7777, 0.216, 0.8382], ["O", 0.4449, 0.0577, 0.7491], ["O", 0.3274, 0.06, 0.8127], ["Ta", 0.1797, 0.668, 0.9436], ["O", 0.5505, 0.1383, 0.923], ["Ta", 0.21, 0.849, 0.8061], ["O", 0.6547, 0.041, 0.8178], ["O", 0.6481, 0.9706, 0.7593], ["O", 0.6259, 0.2591, 0.708], ["O", 0.0924, 0.8337, 0.8365], ["O", 0.9812, 0.9639, 0.6057], ["O", 0.3309, 0.2062, 0.864], ["Ta", 0.1546, 0.6568, 0.6272], ["O", 0.6719, 0.8344, 0.9655], ["O", 0.9598, 0.9102, 0.666], ["O", 0.2213, 0.0353, 0.9219], ["O", 0.6249, 0.6227, 0.9228], ["O", 0.6874, 0.8682, 0.6074], ["Ge", 0.7228, 0.1563, 0.9316], ["O", 0.6054, 0.224, 0.8469], ["O", 0.3816, 0.32, 0.9246], ["O", 0.6491, 0.3503, 0.9645], ["O", 0.3721, 0.7185, 0.7039], ["O", 0.8196, 0.6526, 0.6031], ["Ta", 0.8076, 0.6897, 0.7389], ["O", 0.8022, 0.1607, 0.9642], ["O", 0.9117, 0.6162, 0.7553], ["Ta", 0.68, 0.0234, 0.6283], ["O", 0.0037, 0.5212, 0.6031], ["Ta", 0.4352, 0.2227, 0.8353], ["O", 0.782, 0.6865, 0.8389], ["O", 0.6529, 0.3568, 0.6036], ["O", 0.7085, 0.4167, 0.6572], ["O", 0.0438, 0.1976, 0.7642], ["O", 0.6804, 0.6311, 0.7697], ["O", 0.1726, 0.8165, 0.6033], ["Ge", 0.7524, 0.7665, 0.9428], ["O", 0.0166, 0.5334, 0.9661], ["O", 0.9407, 0.676, 0.8848], ["O", 0.0065, 0.7256, 0.646], ["O", 0.0621, 0.1811, 0.9112], ["O", 0.3229, 0.1639, 0.6031], ["O", 0.103, 0.2278, 0.6551], ["O", 0.8249, 0.1649, 0.6032], ["O", 0.3319, 0.1469, 0.9675], ["Ta", 0.2524, 0.2286, 0.6339], ["O", 0.5378, 0.9172, 0.6557], ["Ta", 0.6416, 0.1545, 0.738], ["O", 0.4455, 0.723, 0.766], ["O", 0.9101, 0.4064, 0.6924], ["Ta", 0.998, 0.3148, 0.6706], ["Ge", 0.7549, 0.4193, 0.6918], ["O", 0.8737, 0.4026, 0.8608], ["Ta", 0.6608, 0.5843, 0.8093], ["O", 0.1838, 0.8323, 0.9656], ["Ge", 0.4193, 0.8786, 0.684], ["Ta", 0.9255, 0.4807, 0.783], ["Ta", 0.571, 0.4338, 0.9364], ["Ta", 0.8936, 0.038, 0.8939], ["O", 0.0863, 0.5665, 0.9117], ["O", 0.7407, 0.303, 0.7622], ["O", 0.573, 0.9738, 0.7098], ["Ta", 0.8654, 0.0237, 0.7612], ["O", 0.3302, 0.9744, 0.696], ["O", 0.871, 0.8845, 0.9185], ["O", 0.3056, 0.6603, 0.6052], ["O", 0.0966, 0.3226, 0.7048], ["O", 0.7, 0.6703, 0.6464], ["O", 0.5076, 0.4984, 0.9685], ["Ge", 0.9424, 0.7841, 0.8581], ["Ta", 0.564, 0.8584, 0.7981], ["O", 0.075, 0.8376, 0.711], ["O", 0.8574, 0.3098, 0.9158], ["Ta", 0.8856, 0.8057, 0.6333], ["O", 0.8158, 0.1585, 0.6561], ["O", 0.8974, 0.3214, 0.8082], ["Ta", 0.2468, 0.9831, 0.7353], ["O", 0.8277, 0.6828, 0.9644], ["O", 0.3162, 0.8344, 0.9215], ["O", 0.4328, 0.3684, 0.6476], ["O", 0.7027, 0.4363, 0.9083], ["O", 0.7235, 0.0163, 0.9125], ["Ge", 0.0247, 0.3068, 0.7378], ["O", 0.043, 0.456, 0.7543], ["Ta", 0.186, 0.1777, 0.9396], ["O", 0.4828, 0.9916, 0.9683], ["O", 0.2294, 0.0605, 0.6537], ["O", 0.187, 0.3205, 0.9655], ["Ta", 0.5229, 0.7939, 0.7312]]}, "structure_after_r2scan": {"lattice_angstrom": [[9.228, 5.328, 0.0], [-9.228, 5.328, 0.0], [0.0, 0.0, 48.037]], "sites_fractional": [["Si", 0.9999, 0.5019, 0.5695], ["Si", 0.1688, 0.8313, 0.5701], ["Si", 0.9975, 0.9938, 0.5711], ["Si", 0.171, 0.3305, 0.5716], ["Si", 0.3298, 0.6652, 0.5708], ["Si", 0.332, 0.1661, 0.5698], ["Si", 0.5008, 0.5028, 0.5691], ["Si", 0.6699, 0.8384, 0.5715], ["Si", 0.5044, 0.0049, 0.571], ["Si", 0.6643, 0.3368, 0.57], ["Si", 0.8329, 0.6632, 0.5692], ["Si", 0.8354, 0.17, 0.5696], ["C", 0.1673, 0.6662, 0.5563], ["C", 0.3358, 0.0004, 0.5581], ["C", 0.1632, 0.1618, 0.5576], ["C", 0.3329, 0.5008, 0.5577], ["C", 0.5003, 0.8339, 0.5591], ["C", 0.4977, 0.3338, 0.5566], ["C", 0.669, 0.6714, 0.5575], ["C", 0.8349, 0.0013, 0.5577], ["C", 0.6679, 0.1705, 0.5574], ["C", 0.8326, 0.4986, 0.5565], ["C", 0.0007, 0.8309, 0.5575], ["C", 0.0042, 0.3351, 0.5584], ["Si", 0.1668, 0.6664, 0.5177], ["Si", 0.334, 1.0, 0.5183], ["Si", 0.1654, 0.1655, 0.5183], ["Si", 0.3327, 0.5, 0.5183], ["Si", 0.5, 0.8332, 0.5187], ["Si", 0.4994, 0.3331, 0.5178], ["Si", 0.6672, 0.6683, 0.5181], ["Si", 0.8338, 0.9999, 0.5182], ["Si", 0.6665, 0.1676, 0.5181], ["Si", 0.8332, 0.4995, 0.5177], ["Si", 0.0002, 0.8329, 0.5181], ["Si", 0.0012, 0.3337, 0.5185], ["C", 0.1667, 0.5, 0.5051], ["C", 0.3333, 0.8333, 0.5051], ["C", 0.1667, 1.0, 0.5051], ["C", 0.3333, 0.3333, 0.5051], ["C", 0.5, 0.6667, 0.5051], ["C", 0.5, 0.1667, 0.5051], ["C", 0.6667, 0.5, 0.5051], ["C", 0.8333, 0.8333, 0.5051], ["C", 0.6667, 1.0, 0.5051], ["C", 0.8333, 0.3333, 0.5051], ["C", 0.0, 0.6667, 0.5051], ["C", 0.0, 0.1667, 0.5051], ["Si", 0.1667, 0.5, 0.4656], ["Si", 0.3333, 0.8333, 0.4656], ["Si", 0.1667, 1.0, 0.4656], ["Si", 0.3333, 0.3333, 0.4656], ["Si", 0.5, 0.6667, 0.4656], ["Si", 0.5, 0.1667, 0.4656], ["Si", 0.6667, 0.5, 0.4656], ["Si", 0.8333, 0.8333, 0.4656], ["Si", 0.6667, 1.0, 0.4656], ["Si", 0.8333, 0.3333, 0.4656], ["Si", 0.0, 0.6667, 0.4656], ["Si", 0.0, 0.1667, 0.4656], ["C", 0.1667, 0.6667, 0.4525], ["C", 0.3333, 0.0, 0.4525], ["C", 0.1667, 0.1667, 0.4525], ["C", 0.3333, 0.5, 0.4525], ["C", 0.5, 0.8333, 0.4525], ["C", 0.5, 0.3333, 0.4525], ["C", 0.6667, 0.6667, 0.4525], ["C", 0.8333, 0.0, 0.4525], ["C", 0.6667, 0.1667, 0.4525], ["C", 0.8333, 0.5, 0.4525], ["C", 0.0, 0.8333, 0.4525], ["C", 0.0, 0.3333, 0.4525], ["Si", 0.1667, 0.6667, 0.4132], ["Si", 0.3333, 0.0, 0.4132], ["Si", 0.1667, 0.1667, 0.4132], ["Si", 0.3333, 0.5, 0.4132], ["Si", 0.5, 0.8333, 0.4132], ["Si", 0.5, 0.3333, 0.4132], ["Si", 0.6667, 0.6667, 0.4132], ["Si", 0.8333, 0.0, 0.4132], ["Si", 0.6667, 0.1667, 0.4132], ["Si", 0.8333, 0.5, 0.4132], ["Si", 0.0, 0.8333, 0.4132], ["Si", 0.0, 0.3333, 0.4132], ["C", 1.0, 0.5, 0.4002], ["C", 0.1667, 0.8333, 0.4002], ["C", 0.0, 0.0, 0.4002], ["C", 0.1667, 0.3333, 0.4002], ["C", 0.3333, 0.6667, 0.4002], ["C", 0.3333, 0.1667, 0.4002], ["C", 0.5, 0.5, 0.4002], ["C", 0.6667, 0.8333, 0.4002], ["C", 0.5, 1.0, 0.4002], ["C", 0.6667, 0.3333, 0.4002], ["C", 0.8333, 0.6667, 0.4002], ["C", 0.8333, 0.1667, 0.4002], ["Si", 1.0, 0.5, 0.3608], ["Si", 0.1667, 0.8333, 0.3608], ["Si", 0.0, 0.0, 0.3608], ["Si", 0.1667, 0.3333, 0.3608], ["Si", 0.3333, 0.6667, 0.3608], ["Si", 0.3333, 0.1667, 0.3608], ["Si", 0.5, 0.5, 0.3608], ["Si", 0.6667, 0.8333, 0.3608], ["Si", 0.5, 1.0, 0.3608], ["Si", 0.6667, 0.3333, 0.3608], ["Si", 0.8333, 0.6667, 0.3608], ["Si", 0.8333, 0.1667, 0.3608], ["C", 0.1667, 0.6667, 0.3477], ["C", 0.3333, 0.0, 0.3477], ["C", 0.1667, 0.1667, 0.3477], ["C", 0.3333, 0.5, 0.3477], ["C", 0.5, 0.8333, 0.3477], ["C", 0.5, 0.3333, 0.3477], ["C", 0.6667, 0.6667, 0.3477], ["C", 0.8333, 0.0, 0.3477], ["C", 0.6667, 0.1667, 0.3477], ["C", 0.8333, 0.5, 0.3477], ["C", 0.0, 0.8333, 0.3477], ["C", 0.0, 0.3333, 0.3477], ["H", 0.1667, 0.6667, 0.3254], ["H", 0.3333, 0.0, 0.3254], ["H", 0.1667, 0.1667, 0.3254], ["H", 0.3333, 0.5, 0.3254], ["H", 0.5, 0.8333, 0.3254], ["H", 0.5, 0.3333, 0.3254], ["H", 0.6667, 0.6667, 0.3254], ["H", 0.8333, 0.0, 0.3254], ["H", 0.6667, 0.1667, 0.3254], ["H", 0.8333, 0.5, 0.3254], ["H", 0.0, 0.8333, 0.3254], ["H", 0.0, 0.3333, 0.3254], ["Si", 0.9989, 0.5023, 0.0001], ["Si", 0.1673, 0.8315, 0.0007], ["Si", 0.0053, 0.0053, 0.9992], ["Si", 0.1692, 0.3306, 0.9993], ["Si", 0.3313, 0.6619, 0.0003], ["Si", 0.333, 0.1627, 0.0018], ["Si", 0.4993, 0.498, 0.0018], ["Si", 0.6666, 0.8315, 0.0], ["Si", 0.4968, 0.9973, 0.0017], ["Si", 0.6615, 0.3348, 0.999], ["Si", 0.8313, 0.6685, 0.9994], ["Si", 0.825, 0.1643, 0.9983], ["C", 0.1667, 0.6657, 0.0137], ["C", 0.331, 0.9965, 0.0144], ["C", 0.1682, 0.1668, 0.014], ["C", 0.3319, 0.4981, 0.0133], ["C", 0.4993, 0.8303, 0.0127], ["C", 0.4978, 0.3309, 0.0141], ["C", 0.6665, 0.6667, 0.0137], ["C", 0.834, 0.0013, 0.0117], ["C", 0.6637, 0.168, 0.0127], ["C", 0.8311, 0.5005, 0.0121], ["C", 0.0003, 0.8342, 0.012], ["C", 0.9982, 0.3316, 0.0107], ["Si", 0.1669, 0.6666, 0.0526], ["Si", 0.3325, 0.9992, 0.053], ["Si", 0.1668, 0.1668, 0.0527], ["Si", 0.3327, 0.4994, 0.0525], ["Si", 0.4998, 0.8322, 0.0523], ["Si", 0.4997, 0.3326, 0.0528], ["Si", 0.667, 0.6668, 0.0526], ["Si", 0.8338, 0.0005, 0.0517], ["Si", 0.6663, 0.1675, 0.0521], ["Si", 0.8325, 0.5, 0.0519], ["Si", 0.0, 0.8336, 0.052], ["Si", 0.9995, 0.3326, 0.0515], ["C", 0.1667, 0.5, 0.0654], ["C", 0.3333, 0.8333, 0.0654], ["C", 0.1667, 1.0, 0.0654], ["C", 0.3333, 0.3333, 0.0654], ["C", 0.5, 0.6667, 0.0654], ["C", 0.5, 0.1667, 0.0654], ["C", 0.6667, 0.5, 0.0654], ["C", 0.8333, 0.8333, 0.0654], ["C", 0.6667, 1.0, 0.0654], ["C", 0.8333, 0.3333, 0.0654], ["C", 0.0, 0.6667, 0.0654], ["C", 0.0, 0.1667, 0.0654], ["Si", 0.1667, 0.5, 0.1048], ["Si", 0.3333, 0.8333, 0.1048], ["Si", 0.1667, 1.0, 0.1048], ["Si", 0.3333, 0.3333, 0.1048], ["Si", 0.5, 0.6667, 0.1048], ["Si", 0.5, 0.1667, 0.1048], ["Si", 0.6667, 0.5, 0.1048], ["Si", 0.8333, 0.8333, 0.1048], ["Si", 0.6667, 1.0, 0.1048], ["Si", 0.8333, 0.3333, 0.1048], ["Si", 0.0, 0.6667, 0.1048], ["Si", 0.0, 0.1667, 0.1048], ["C", 0.1667, 0.6667, 0.118], ["C", 0.3333, 0.0, 0.118], ["C", 0.1667, 0.1667, 0.118], ["C", 0.3333, 0.5, 0.118], ["C", 0.5, 0.8333, 0.118], ["C", 0.5, 0.3333, 0.118], ["C", 0.6667, 0.6667, 0.118], ["C", 0.8333, 0.0, 0.118], ["C", 0.6667, 0.1667, 0.118], ["C", 0.8333, 0.5, 0.118], ["C", 0.0, 0.8333, 0.118], ["C", 0.0, 0.3333, 0.118], ["Si", 0.1667, 0.6667, 0.1573], ["Si", 0.3333, 0.0, 0.1573], ["Si", 0.1667, 0.1667, 0.1573], ["Si", 0.3333, 0.5, 0.1573], ["Si", 0.5, 0.8333, 0.1573], ["Si", 0.5, 0.3333, 0.1573], ["Si", 0.6667, 0.6667, 0.1573], ["Si", 0.8333, 0.0, 0.1573], ["Si", 0.6667, 0.1667, 0.1573], ["Si", 0.8333, 0.5, 0.1573], ["Si", 0.0, 0.8333, 0.1573], ["Si", 0.0, 0.3333, 0.1573], ["C", 1.0, 0.5, 0.1702], ["C", 0.1667, 0.8333, 0.1702], ["C", 0.0, 0.0, 0.1702], ["C", 0.1667, 0.3333, 0.1702], ["C", 0.3333, 0.6667, 0.1702], ["C", 0.3333, 0.1667, 0.1702], ["C", 0.5, 0.5, 0.1702], ["C", 0.6667, 0.8333, 0.1702], ["C", 0.5, 1.0, 0.1702], ["C", 0.6667, 0.3333, 0.1702], ["C", 0.8333, 0.6667, 0.1702], ["C", 0.8333, 0.1667, 0.1702], ["Si", 1.0, 0.5, 0.2097], ["Si", 0.1667, 0.8333, 0.2097], ["Si", 0.0, 0.0, 0.2097], ["Si", 0.1667, 0.3333, 0.2097], ["Si", 0.3333, 0.6667, 0.2097], ["Si", 0.3333, 0.1667, 0.2097], ["Si", 0.5, 0.5, 0.2097], ["Si", 0.6667, 0.8333, 0.2097], ["Si", 0.5, 1.0, 0.2097], ["Si", 0.6667, 0.3333, 0.2097], ["Si", 0.8333, 0.6667, 0.2097], ["Si", 0.8333, 0.1667, 0.2097], ["C", 0.1667, 0.6667, 0.2228], ["C", 0.3333, 0.0, 0.2228], ["C", 0.1667, 0.1667, 0.2228], ["C", 0.3333, 0.5, 0.2228], ["C", 0.5, 0.8333, 0.2228], ["C", 0.5, 0.3333, 0.2228], ["C", 0.6667, 0.6667, 0.2228], ["C", 0.8333, 0.0, 0.2228], ["C", 0.6667, 0.1667, 0.2228], ["C", 0.8333, 0.5, 0.2228], ["C", 0.0, 0.8333, 0.2228], ["C", 0.0, 0.3333, 0.2228], ["H", 0.1667, 0.6667, 0.2451], ["H", 0.3333, 0.0, 0.2451], ["H", 0.1667, 0.1667, 0.2451], ["H", 0.3333, 0.5, 0.2451], ["H", 0.5, 0.8333, 0.2451], ["H", 0.5, 0.3333, 0.2451], ["H", 0.6667, 0.6667, 0.2451], ["H", 0.8333, 0.0, 0.2451], ["H", 0.6667, 0.1667, 0.2451], ["H", 0.8333, 0.5, 0.2451], ["H", 0.0, 0.8333, 0.2451], ["H", 0.0, 0.3333, 0.2451], ["O", 0.8645, 0.9342, 0.799], ["O", 0.8365, 0.1147, 0.8637], ["O", 0.5309, 0.018, 0.6054], ["O", 0.0999, 0.4904, 0.6519], ["O", 0.1538, 0.8623, 0.7696], ["Ta", 0.1509, 0.8941, 0.6729], ["O", 0.9241, 0.9234, 0.8676], ["O", 0.8742, 0.8474, 0.7427], ["O", 0.8215, 0.1334, 0.7361], ["O", 0.5502, 0.69, 0.815], ["O", 0.4665, 0.379, 0.8239], ["O", 0.5142, 0.5136, 0.6026], ["O", 0.2627, 0.7957, 0.6591], ["O", 0.2651, 0.1336, 0.7369], ["O", 0.1926, 0.3212, 0.605], ["O", 0.0609, 0.6111, 0.8002], ["Ta", 0.3612, 0.0019, 0.9391], ["Ta", 0.6307, 0.4818, 0.6294], ["O", 0.7538, 0.4724, 0.8063], ["O", 0.3439, 0.8035, 0.8155], ["O", 0.3125, 0.6437, 0.9656], ["O", 0.589, 0.6674, 0.7261], ["O", 0.0323, 0.0281, 0.9654], ["Ta", 0.8814, 0.4629, 0.8952], ["O", 0.737, 0.5403, 0.7079], ["Ta", 0.7576, 0.189, 0.8387], ["O", 0.4444, 0.0088, 0.7512], ["O", 0.3004, 0.0315, 0.8136], ["Ta", 0.1747, 0.6594, 0.9436], ["O", 0.5455, 0.1316, 0.9232], ["Ta", 0.1785, 0.8211, 0.8065], ["O", 0.6419, 0.0079, 0.8172], ["O", 0.6446, 0.9136, 0.764], ["O", 0.6158, 0.2338, 0.7075], ["O", 0.0466, 0.8064, 0.8334], ["O", 0.9821, 0.9629, 0.6056], ["O", 0.3066, 0.1559, 0.8676], ["Ta", 0.1558, 0.6541, 0.6273], ["O", 0.6671, 0.8269, 0.9659], ["O", 0.9757, 0.9182, 0.6652], ["O", 0.2126, 0.0259, 0.9228], ["O", 0.6234, 0.6145, 0.9231], ["O", 0.6839, 0.8659, 0.607], ["Ge", 0.7156, 0.1459, 0.9325], ["O", 0.5792, 0.1821, 0.8476], ["O", 0.3764, 0.3138, 0.9246], ["O", 0.6467, 0.3445, 0.9649], ["O", 0.3548, 0.7086, 0.7044], ["O", 0.8214, 0.6495, 0.6035], ["Ta", 0.7564, 0.6431, 0.7414], ["O", 0.7989, 0.1553, 0.9646], ["O", 0.8749, 0.5813, 0.7572], ["Ta", 0.6793, 0.02, 0.6276], ["O", 0.0047, 0.5189, 0.6034], ["Ta", 0.4087, 0.1859, 0.8379], ["O", 0.7419, 0.6516, 0.8445], ["O", 0.6557, 0.3559, 0.6037], ["O", 0.7061, 0.4069, 0.657], ["O", 0.0422, 0.1679, 0.7618], ["O", 0.6409, 0.5871, 0.7739], ["O", 0.1703, 0.8157, 0.6038], ["Ge", 0.7475, 0.7577, 0.9437], ["O", 0.012, 0.5299, 0.9664], ["O", 0.9385, 0.6629, 0.8845], ["O", 0.016, 0.7266, 0.6468], ["O", 0.055, 0.1717, 0.9113], ["O", 0.3264, 0.1656, 0.6036], ["O", 0.1146, 0.2382, 0.6558], ["O", 0.8253, 0.1633, 0.6034], ["O", 0.329, 0.1433, 0.9675], ["Ta", 0.2634, 0.2385, 0.6341], ["O", 0.5483, 0.914, 0.6568], ["Ta", 0.6358, 0.1347, 0.7376], ["O", 0.3936, 0.7092, 0.7673], ["O", 0.9011, 0.3922, 0.694], ["Ta", 0.9965, 0.31, 0.6709], ["Ge", 0.7432, 0.3985, 0.6916], ["O", 0.8515, 0.3767, 0.8608], ["Ta", 0.6323, 0.5498, 0.8135], ["O", 0.1823, 0.8271, 0.9657], ["Ge", 0.4256, 0.8713, 0.6842], ["Ta", 0.8998, 0.4539, 0.7837], ["Ta", 0.5658, 0.425, 0.9369], ["Ta", 0.8837, 0.0253, 0.8951], ["O", 0.0793, 0.5532, 0.912], ["O", 0.7151, 0.2802, 0.7632], ["O", 0.5773, 0.9476, 0.7117], ["Ta", 0.8623, 0.9883, 0.765], ["O", 0.3463, 0.9752, 0.6964], ["O", 0.869, 0.877, 0.92], ["O", 0.3072, 0.66, 0.6054], ["O", 0.0793, 0.3007, 0.7061], ["O", 0.7123, 0.6728, 0.6473], ["O", 0.505, 0.4927, 0.9685], ["Ge", 0.914, 0.7614, 0.859], ["Ta", 0.5174, 0.8262, 0.7998], ["O", 0.0906, 0.8509, 0.7099], ["O", 0.8525, 0.2955, 0.9158], ["Ta", 0.8971, 0.8071, 0.6336], ["O", 0.8197, 0.1559, 0.6562], ["O", 0.8733, 0.2933, 0.8085], ["Ta", 0.2541, 0.9676, 0.7362], ["O", 0.8253, 0.6773, 0.965], ["O", 0.3113, 0.8264, 0.9216], ["O", 0.4419, 0.3778, 0.6479], ["O", 0.7026, 0.4286, 0.9093], ["O", 0.7147, 0.0024, 0.9141], ["Ge", 0.0079, 0.2775, 0.7392], ["O", 0.0186, 0.422, 0.7568], ["Ta", 0.1806, 0.1717, 0.9399], ["O", 0.4806, 0.9887, 0.9683], ["O", 0.2471, 0.0749, 0.6552], ["O", 0.1846, 0.3167, 0.9656], ["Ta", 0.4945, 0.7649, 0.7337]]}, "definitions": "The barrier for holes is the channel's valence edge less the insulator's, and that for electrons is the insulator's conduction edge less the channel's. By our own rule, the glass's valence edge passes over one filled level for every 20 anions, which in oxides usually puts it 0.2 to 0.7 eV under the highest, and with nitrogen can put it further. Its conduction edge passes over up to as many empty levels that are spread over fewer than ten atoms.", "run_times": ["r²SCAN and HSE06 on the channel's crystal (8 atoms): 8 s on 16 vCPUs (Intel Xeon).", "melt, quench and vibrations of the glass with PET-MAD, 6 runs (102 atoms): 1,553 to 2,145 s each on 4 vCPUs (AMD EPYC).", "r²SCAN relaxation of the glass in the DFT code, 6 runs (102 atoms): 282 to 823 s each on 16 vCPUs (Intel Xeon).", "levels of the glass in the DFT code, once with HSE06 and twice with dielectric-dependent PBE0, 6 runs (102 atoms): 458 to 1,643 s each on 16 vCPUs (Intel Xeon).", "melt and quench of the insulator on the channel with PET-MAD, 10 runs (282 atoms): 891 to 1,731 s each on 16 vCPUs (AMD EPYC, Intel Xeon).", "r²SCAN relaxation of the stack in the DFT code, 10 runs (378 atoms): 292 to 641 s each on 16 vCPUs (Intel Xeon)."]}